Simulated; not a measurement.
{"series": "Loss of CO from Mo(CO)3Z (Z neutral) as a neutral molecule, in the gas", "what_changes": "the ligand Z, which stays", "about": "These values are gathered from the members' own records, and the series may have further members that aren't given here. A pair of members is compared in the methods that have both. The methods disagree on it if two put it in opposite orders, each by more than any stated margin, and it's otherwise too close to tell if one is within that margin. Signs are counted likewise. A percentage is null where the mean size is within the margin. Agreement between methods doesn't show that they're right.", "quantities": [{"quantity": "the reaction's enthalpy at 298 K, in kJ/mol", "methods_and_checks": ["Single points, in Gaussian bases, on PBE0-D3(BJ) structures, with shared vibrational and spin–orbit terms. CCSD(T) is in a triple-zeta basis, with MP2's correction to quadruple zeta. A member may never have been made. The check that follows covers only the members that are marked as within it. On 25 measured binding enthalpies of neutral ligands (mostly CO on transition metals, and amines and ethers on group 13), ωB97M-V is off by a mean of 13 kJ/mol (12%), and misses the marks that were set beforehand."], "members": [{"member": "Mo(C6H6)(CO)3 (Z = C6H6, benzene)", "note": "It's within the check.", "ωB97M-V": 202.0, "PBE0-D3(BJ)": 231.7, "r²SCAN-D4": 241.8, "ωB97M(2)": 215.7, "CCSD(T)": 209.3}, {"member": "Mo(PhEt)(CO)3 (Z = PhEt, ethylbenzene)", "note": "It's within the check.", "ωB97M-V": 204.0, "PBE0-D3(BJ)": 233.6, "r²SCAN-D4": 244.1, "ωB97M(2)": 217.5, "CCSD(T)": 210.9}], "agreement": {"margin": 4.0, "all methods": {"on_each_member's_sign": {"agree": 2, "disagree": 0}, "on_each_pair's_order": {"agree": 0, "disagree": 0, "too_close_to_tell": 1}}, "PBE0-D3(BJ) against ωB97M-V": {"on_each_member's_sign": {"agree": 2, "disagree": 0}, "on_each_pair's_order": {"agree": 0, "disagree": 0, "too_close_to_tell": 1}, "mean_difference": 29.6, "mean_absolute_difference_as_percent_of_the_mean_size": 14.6, "mean_absolute_difference_in_changes_between_members_as_percent_of_their_mean_size": null}, "r²SCAN-D4 against ωB97M-V": {"on_each_member's_sign": {"agree": 2, "disagree": 0}, "on_each_pair's_order": {"agree": 0, "disagree": 0, "too_close_to_tell": 1}, "mean_difference": 40.0, "mean_absolute_difference_as_percent_of_the_mean_size": 19.7, "mean_absolute_difference_in_changes_between_members_as_percent_of_their_mean_size": null}, "ωB97M(2) against ωB97M-V": {"on_each_member's_sign": {"agree": 2, "disagree": 0}, "on_each_pair's_order": {"agree": 0, "disagree": 0, "too_close_to_tell": 1}, "mean_difference": 13.6, "mean_absolute_difference_as_percent_of_the_mean_size": 6.7, "mean_absolute_difference_in_changes_between_members_as_percent_of_their_mean_size": null}, "CCSD(T) against ωB97M-V": {"on_each_member's_sign": {"agree": 2, "disagree": 0}, "on_each_pair's_order": {"agree": 0, "disagree": 0, "too_close_to_tell": 1}, "mean_difference": 7.1, "mean_absolute_difference_as_percent_of_the_mean_size": 3.5, "mean_absolute_difference_in_changes_between_members_as_percent_of_their_mean_size": null}}}, {"quantity": "the length of the bond that breaks, in Å", "methods_and_checks": ["Relaxed in PBE0-D3(BJ), in the DFT code. On 33 measured gas-phase bond lengths, PBE0-D3(BJ) is off by a mean of 0.009 Å (0.5%), and passes the marks that were set beforehand."], "members": [{"member": "Mo(C6H6)(CO)3 (Z = C6H6, benzene)", "PBE0-D3(BJ)": 1.97}, {"member": "Mo(PhEt)(CO)3 (Z = PhEt, ethylbenzene)", "PBE0-D3(BJ)": 1.969}]}]}